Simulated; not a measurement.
{"formula": "C22H27Cl2NSn", "space_group": "C2", "property": "refractive index and optical absorption", "method": {"name": "r²SCAN+rVV10 by independent particles, moved to HSE06's gap, without excitons, local fields, phonons or spin–orbit coupling", "program": "dft", "known_error": "In our tests on three crystals of molecules or rare-gas atoms the refractive index was 6 to 9% too high, partly because their relaxed cells are denser than the measured ones."}, "notes": ["The onsets rest on HSE06's gap, which is too narrow in such crystals, and leave out excitons, which lower a real edge and so take back much of that error, or reverse it. In our two tests, that gap lay 0.3 and 0.4 eV above the measured edge of absorption.", "Coordinates of k are in the reciprocal axes of the conventional cell.", "The remaining notes are on the crystal's structure and ground state.", "In a crystal of molecules, the gap in r²SCAN+rVV10 was typically 35 to 45% narrower than by G₀W₀ in our tests."], "values": {"refractive_index_at_long_wavelengths": 1.75, "electronic_permittivity": 3.07, "refractive_index_at_589_nm": 1.79, "refractive_index_at_589_nm_by_polarisation": {"at 19° from c": 1.78, "at 60° from a": 1.8, "along b": 1.8}, "birefringence_at_long_wavelengths": 0.017, "birefringence_at_589_nm": 0.021, "abbe_number": 27, "onset_of_direct_absorption_at_1_per_μm_eV": 5.29, "onset_above_band_gap_eV": 0.03, "onset_of_direct_absorption_at_10_per_μm_eV": 5.49, "direct_absorption_at_589_nm_per_μm": 0, "efficiency_of_an_ideal_solar_cell_0.5_μm_thick_by_direct_absorption_percent": 0.0}, "structure": {"cell": {"a": 14.344, "b": 9.62, "c": 10.13, "beta": 131.44}, "sites": [["N", "2a", 0, 0.0129, 0], ["H", "2b", 0, 0.0587, 0.5], ["H", "4c", 0.0016, 0.1659, 0.1509], ["H", "4c", 0.0408, 0.8597, 0.8961], ["H", "4c", 0.0403, 0.4673, 0.8536], ["H", "4c", 0.1164, 0.0324, 0.2747], ["H", "4c", 0.1349, 0.1658, 0.1708], ["H", "4c", 0.1391, 0.8585, 0.1308], ["H", "4c", 0.1594, 0.4437, 0.5215], ["H", "4c", 0.1307, 0.5474, 0.1514], ["H", "4c", 0.164, 0.1892, 0.5319], ["H", "4c", 0.1418, 0.2757, 0.8255], ["H", "4c", 0.1574, 0.9909, 0.0257], ["H", "4c", 0.1682, 0.6662, 0.9095], ["H", "4c", 0.1842, 0.9325, 0.5845], ["Sn", "2b", 0, 0.6874, 0.5], ["C", "2b", 0, 0.1714, 0.5], ["C", "2b", 0, 0.463, 0.5], ["C", "4c", 0.0683, 0.1013, 0.1612], ["C", "4c", 0.0901, 0.3887, 0.5143], ["C", "4c", 0.0912, 0.2439, 0.5166], ["C", "4c", 0.0913, 0.9236, 0.0141], ["C", "4c", 0.1236, 0.4186, 0.9706], ["C", "4c", 0.1613, 0.7923, 0.7273], ["C", "4c", 0.1741, 0.4636, 0.137], ["C", "4c", 0.1804, 0.3109, 0.9549], ["C", "4c", 0.2124, 0.7486, 0.8949], ["C", "4c", 0.2198, 0.8997, 0.7131], ["Cl", "4c", 0.1039, 0.6958, 0.3644]], "relaxed_in": "r²SCAN+rVV10", "starting_structure": "a measured one from the Crystallography Open Database"}, "ground_state": {"method": "r²SCAN+rVV10", "program": "dft", "energy_above_hull_meV_per_atom": 161, "magnetic_order": "none"}, "notes_on_the_results": {"notes": ["Every transition is moved up by 0.80 eV, which makes the least direct gap 5.28 eV, as in HSE06. The band gap in HSE06 is 5.26 eV, and without phonons nothing is absorbed between the two.", "The transition across r²SCAN+rVV10's least direct gap, at a point near k = (0.54, 0, 0.02), is weak: its Kane energy 2|p|²/m is 0.05 eV, as a mean over polarisations. The first transition at that point whose mean Kane energy is 1 eV or more lies 0.45 eV higher.", "The polarisations' onsets lie close together: their spread, from where one reaches 1 per μm to where all do, is 0.05 eV.", "Up to 12 eV, the mean ε₂, smoothed by 0.1 eV, has peaks of 8.0 at 6.0 eV, 1.8 at 7.9 eV and 1.8 at 8.6 eV.", "The remaining notes are on the crystal's structure and ground state.", "Its volume ends 6% smaller than in the measured structure from which it began. The calculation leaves out thermal and zero-point expansion."]}, "run_times": {"this_property": ["HSE06 single point with band energies (53 atoms, 12 k-points, bands at 5 k-points): 31 s on 16 vCPUs (AMD EPYC).", "r²SCAN+rVV10 single point with independent-particle optics (53 atoms, 32 k-points, 202 bands, k·p interpolation between the k-points): 42 s on 16 vCPUs (Intel Xeon).", "r²SCAN+rVV10 single point with independent-particle optics (53 atoms, 32 k-points, 1 k-point for the optics, 80 empty bands): 30 s on 16 vCPUs (AMD EPYC).", "Together these used 27 vCPU-minutes."]}}